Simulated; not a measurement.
{"formula": "BiP2O7", "space_group": "P2_1", "property": "electric field gradients and quadrupole couplings", "method": {"name": "r²SCAN", "program": "dft", "known_error": "In our tests on 74 crystals, 83 quadrupole couplings of various elements lay typically 10% from the measured ones, and within 25% four times in five, though small ones can be far off."}, "notes": ["The gradients are for atoms at rest. Vzz is the tensor's principal value of largest size. A coupling is the size of eQVzz/h, for the isotope's tabulated quadrupole moment Q (Stone, IAEA, INDC(NDS)-0833, 2021, and for Bi arXiv:2503.19488). A site's number counts its element's sites in the structure's order. The gradients are calculated with harder PAW data than usual, which can change the gradients at elements other than Bi by about a tenth.", "Spin–orbit coupling is left out, which can move the gradients at and beside Bi. In our tests it moved some heavy elements' by next to nothing, and Bi's in Bi₂Se₃ by over half."], "caution": "The crystal's structure or ground state is in some doubt; see the notes after the results.", "structure": {"cell": {"a": 5.112, "b": 8.582, "c": 7.368, "beta": 110.18}, "sites": [["Bi", "2a", 0.2161, 0, 0.2247], ["P", "2a", 0.2009, 0.7313, 0.5975], ["P", "2a", 0.4073, 0.3168, 0.0176], ["O", "2a", 0.0592, 0.2002, 0.3507], ["O", "2a", 0.1102, 0.8286, 0.4145], ["O", "2a", 0.2171, 0.4583, 0.9731], ["O", "2a", 0.2582, 0.1609, 0.9982], ["O", "2a", 0.3572, 0.5833, 0.5855], ["O", "2a", 0.3995, 0.8102, 0.1007], ["O", "2a", 0.4058, 0.842, 0.76]], "relaxed_in": "r²SCAN", "starting_structure": "a calculated one from the Alexandria database"}, "values": {"sites": {"Bi": {"Vzz_1e21_V_per_m2": 11.0, "asymmetry": 0.49, "Vzz_axis": "at 43° to its shortest bond (to O)", "isotope": "209Bi", "quadrupole_coupling_size_MHz": 112, "highest_NQR_line_MHz": 18.3}, "P1": {"Vzz_1e21_V_per_m2": 5.07, "asymmetry": 0.27}, "P2": {"Vzz_1e21_V_per_m2": 5.11, "asymmetry": 0.13}, "O1": {"Vzz_1e21_V_per_m2": 10.1, "asymmetry": 0.54, "isotope": "17O", "quadrupole_coupling_size_MHz": 6.27, "highest_NQR_line_MHz": 1.79}, "O2": {"Vzz_1e21_V_per_m2": 11.4, "asymmetry": 0.35, "isotope": "17O", "quadrupole_coupling_size_MHz": 7.03, "highest_NQR_line_MHz": 2.06}, "O3": {"Vzz_1e21_V_per_m2": 9.83, "asymmetry": 0.55, "isotope": "17O", "quadrupole_coupling_size_MHz": 6.08, "highest_NQR_line_MHz": 1.73}, "O4": {"Vzz_1e21_V_per_m2": 9.82, "asymmetry": 0.53, "isotope": "17O", "quadrupole_coupling_size_MHz": 6.08, "highest_NQR_line_MHz": 1.74}, "O5": {"Vzz_1e21_V_per_m2": 9.67, "asymmetry": 0.59, "isotope": "17O", "quadrupole_coupling_size_MHz": 5.98, "highest_NQR_line_MHz": 1.69}, "O6": {"Vzz_1e21_V_per_m2": 10.0, "asymmetry": 0.62, "isotope": "17O", "quadrupole_coupling_size_MHz": 6.19, "highest_NQR_line_MHz": 1.74}, "O7": {"Vzz_1e21_V_per_m2": 13.3, "asymmetry": 0.4, "isotope": "17O", "quadrupole_coupling_size_MHz": 8.23, "highest_NQR_line_MHz": 2.4}}}, "ground_state": {"method": "r²SCAN", "program": "dft", "energy_above_hull_meV_per_atom": 109, "magnetic_order": "none"}, "notes_on_the_results": {"notes": ["By Löwdin's projections, Bi's p orbital along the axis of Vzz holds 0.45 electrons, and the two across it 0.48 each on average. These counts move charge from anions to cations, so they compare only between sites with like neighbours, and to about 0.03 electron. In our tests an imbalance of under 0.2 electron followed the gradient poorly.", "At P1, P2, O1, O2, O3, O4, O5, O6 and O7, a coarser mesh of k-points may change the gradient by up to a quarter, or by 0.04 × 10²¹ V/m² where it is small.", "The remaining notes are on the crystal's structure and ground state.", "By the formula's charges, its Bi has a partly filled s shell, so in the real crystal those ions may split into two valences and open a gap. In our tests BaBiO₃, SrBiO₃ and BiO₂ were metals with one Bi site, but had gaps in lower forms with two."]}, "run_times": {"this_property": ["r²SCAN single point with electric field gradients, 2 runs (20 atoms, 800 eV cutoff): 81 s (280 k-points) and 85 s (616 k-points) on 16 vCPUs.", "r²SCAN single point (20 atoms, 280 k-points): 21 s on 16 vCPUs (AMD EPYC).", "Together these used 50 vCPU-minutes."]}}